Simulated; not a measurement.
{"formula": "AgMnPaS4", "space_group": "Imma", "property": "magnetic ordering temperature, exchange couplings and magnons", "method": {"name": "r²SCAN fit to collinear orders' energies, with a classical Monte Carlo", "program": "The DFT code and UppASD 6.0.2", "known_error": "On insulators in our tests, it came within a quarter of the measured ordering temperature for 8 of 17, and was mostly too high."}, "notes": ["The couplings are from the energies of collinear orders, with the relaxed crystal held. 13 runs were made, in cells of up to 28 atoms. The k-meshes have 30 to 64 points.", "The magnons are from linear spin-wave theory without anisotropy.", "The Curie–Weiss temperature is much rougher than an ordering temperature, and can have the wrong sign where couplings compete.", "A coupling's neighbours are the number of such pairs that an atom of its first site has, on average.", "With the same couplings, quantum spins S would have mean-field and Curie–Weiss temperatures (S + 1)/S times as large as these classical ones.", "For Cr, Mn, Fe and Ni, r²SCAN's couplings are about 1.2 to 2.2 times too strong (judging by Alaei et al., arXiv:2504.15764). Classical spins order too low, which partly hides that in the temperature.", "The values leave out spin–orbit coupling.", "The remaining notes are on the crystal's structure and ground state.", "Few compounds of Pa have been made, so a missing competing phase is likelier than usual.", "With spin–orbit coupling a gap in r²SCAN is usually too narrow, so it needn't be nearer the real one than the gap without.", "r²SCAN can choose the wrong magnetic order, or give one to a crystal that really has none."], "caution": "Some of these results are doubtful; see the notes after them.", "values": {"neel_temperature_K": 47, "mean_field_temperature_K": 64, "curie_weiss_temperature_K": -86, "model_keeps_the_order": true, "magnon_bandwidth_meV": 7.8, "fastest_magnon_speed_km_per_s": 4.5, "slowest_magnon_speed_km_per_s": 3.3, "mean_spins_with_what_they_induce_μB": {"Mn": 5.0}, "chief_couplings": [{"pair": "Mn–Mn", "distance_Å": 3.77, "neighbours": 2, "spins": "opposed", "J_meV": -3.88}, {"pair": "Mn–Mn", "distance_Å": 6.58, "neighbours": 4, "spins": "parallel", "J_meV": -0.7}, {"pair": "Mn–Mn", "distance_Å": 7.59, "neighbours": 4, "spins": "opposed", "J_meV": -2.38}, {"pair": "Mn–Mn", "distance_Å": 7.59, "neighbours": 4, "spins": "opposed", "J_meV": -0.54}]}, "structure": {"cell": {"a": 7.541, "b": 8.177, "c": 10.321}, "sites": [["Ag", "4e", 0, 0.25, 0.6692], ["Mn", "4c", 0.25, 0.25, 0.25], ["Pa", "4a", 0, 0, 0], ["S", "8h", 0, 0.0386, 0.251], ["S", "8i", 0.2315, 0.25, 0.9965]], "relaxed_in": "r²SCAN", "starting_structure": "a calculated one from the Alexandria database"}, "ground_state": {"method": "r²SCAN", "program": "dft", "energy_above_hull_meV_per_atom": 0, "magnetic_order": "antiferromagnetic"}, "notes_on_the_results": {"notes": ["They are fitted to E = −Σ J e·e over pairs of unit vectors, so a positive J favours parallel spins. There are 5 couplings, out to 7.6 Å, which take in those of longer bonds. Of the couplings, 1 is too small to tell from none, and taken as none. The fit misses the energies by 0.66 meV per spin, where those energies span 20 meV per spin. So large a misfit could hide weak couplings that matter, so the results are rough.", "All of one atom's couplings add up to: Mn +16.6 meV. In such a sum each counts as positive where it favours this order. In the model, parallel spins lie 19 meV per spin above this order, with the structure held.", "In the model this order is stable against every small turn, so no spiral, canting or other order lies lower.", "The remaining notes are on the crystal's structure and ground state.", "The ground state's band edges weren't searched for again with spin–orbit coupling, so its gap with that may be too wide.", "Without a U, the gap in r²SCAN of a compound with moments on an open d shell can be several times too narrow."]}, "run_times": {"this_property": ["r²SCAN single point, 12 runs (spin-polarised): from 12 s (14 atoms, 4×4×4 k-mesh) to 42 s (28 atoms, 30 k-points) on 16 vCPUs (Intel Xeon), summing to 4.6 min.", "r²SCAN single point (14 atoms, 4×4×4 k-mesh, spin-polarised): 34 s on 4 vCPUs (Intel Xeon).", "UppASD, classical Heisenberg Monte Carlo temperature scan with the model's ground state and spin waves (4 spins and 28 couplings per cell, supercells of some thousands of spins): 17 s on 16 vCPUs (AMD EPYC).", "Together these used 80 vCPU-minutes."]}}